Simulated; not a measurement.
{"formula": "Cd2GeSiAs4", "space_group": "I-4", "property": "point defect", "of": {"defect": "Al on Ge's site"}, "method": {"name": "r²SCAN+rVV10 supercell at one k-point, searched from several starting structures in PBEsol, corrected for its size, and set against HSE06's band edges", "program": "VASP 6.6.1, with our DFT code for the band edges and the permittivity, and pydefect 0.10.1 for the correction", "known_error": "Twenty-four acceptors' levels were 0.26 eV from measured ones on average, and mostly too deep; formation energies were 0.5 eV off for Schottky and Frenkel pairs, nearly all in halides, and a like calculation of neutral oxygen vacancies was 0.8 eV off."}, "notes": ["Charges from +1 to −1 were calculated, in a supercell of 48 atoms whose images lie 10.9 Å apart. There, at one mean-value k-point, away from Γ, VASP relaxed eight defect structures with PBEsol, and then, with r²SCAN+rVV10, the best at each charge that the defect held. A relaxation stops, often at its first step in the second functional, once it is predicted to gain under 4 meV more in the first or 8 meV in the second, and that gain is counted. One that runs out of steps may have up to 50 meV left. The size correction (after Kumagai and Oba) uses a static permittivity of 14.9 to 15.0 by axis.", "Only the nearest neighbours are listed, so longer bonds may be left out."], "caution": "The crystal's structure or ground state is in some doubt; see the notes after the results.", "structure": {"cell": {"a": 5.927, "c": 11.061}, "sites": [["Cd", "2a", 0, 0, 0], ["Cd", "2c", 0, 0.5, 0.25], ["Ge", "2b", 0, 0, 0.5], ["Si", "2d", 0, 0.5, 0.75], ["As", "8g", 0.2158, 0.2557, 0.6278]], "relaxed_in": "r²SCAN+rVV10", "starting_structure": "a calculated one from the Open Quantum Materials Database"}, "values": {"host_band_gap_eV": 1.01, "stable_charges": [0, -1], "transition_levels": [{"charges": "0/-1", "above_valence_band_eV": 0.02, "below_conduction_band_eV": 0.99, "kind": "shallow acceptor"}], "formation_energy_with_fermi_level_at_valence_band_top_eV": {"0": 0.62, "-1": 0.64}, "formation_energy_with_fermi_level_in_mid_gap_eV": 0.14, "growth_for_these_energies": {"favours_the_defect": "most", "chemical_potentials_from_elements_at_0_K_eV": {"Al": -1.1, "Ge": -0.12}, "in_equilibrium_with": ["solid CdSiAs₂ from the Materials Project", "solid AlAs from the Materials Project", "solid CdAs from the Materials Project"]}}, "ground_state": {"method": "r²SCAN+rVV10", "program": "our DFT code", "energy_above_hull_meV_per_atom": 0, "magnetic_order": "none"}, "notes_on_the_results": {"notes": ["Aligned by the mean electrostatic potential, HSE06's valence-band top lies 0.16 eV below r²SCAN+rVV10's, and its conduction-band bottom 0.20 eV above r²SCAN+rVV10's, whose gap is 0.65 eV with the supercell's settings. Unless it is said below, a deep level stays put while those edges move, so its depth changes by that edge's shift.", "The level (0/−1) is shallow: no deeper state of its hole was found by a search that began in PBEsol, and a hydrogen-like model with a calculated band mass of 0.27 free-electron masses binds it by roughly 0.016 eV.", "At a charge of −1, it has 4 As at 2.42 Å, where Ge had 4 As at 2.44 Å.", "With the Fermi level less than 0.37 eV below the conduction-band bottom its energy is below zero, so it would form until it had pushed the Fermi level back.", "The remaining notes are on the crystal's structure and ground state.", "At its size, the gap in r²SCAN+rVV10 is typically 20 to 40% too narrow, by our tests, and can be under half the real one."]}, "run_times": {"this_property": ["Our DFT code, r²SCAN single point, 2 runs (8 atoms): 8 s (4×4×4 k-mesh) and 16 s (200 k-points) on 4 vCPUs (AMD EPYC).", "Our DFT code, r²SCAN single point with band energies, 3 runs (8 atoms): from 13 s (128 k-points, bands at 3 k-points) to 30 s (128 k-points, bands at 97 k-points) on 4 vCPUs (AMD EPYC), summing to 56 s.", "Our DFT code, HSE06 single point with band energies (8 atoms, 75 k-points, bands at 2 k-points): 71 s on 16 vCPUs (AMD EPYC).", "Our DFT code, r²SCAN DFPT Γ-point phonons, permittivity and Born charges with their ground state (8 atoms, 200 k-points, further k-points of its own for the field's response): 2.4 min on 16 vCPUs (AMD EPYC).", "pydefect, finite-size charge corrections, 7 runs: 2 to 3 s each on 4 vCPUs (AMD EPYC), summing to 16 s.", "Its runs, timed or not, include those on the perfect crystal, and any on an element, but not those behind its hull of competing phases."]}}